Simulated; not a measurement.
{"formula": "ZrGeO4", "space_group": "I4_1/a", "property": "point defect", "of": {"defect": "Sb on Ge's site"}, "method": {"name": "DD-RSH-CAM supercell at one k-point, with the atoms held where r²SCAN left them after a search in PBEsol, and corrected for its size", "program": "Our DFT code for the hybrid's energies, with VASP 6.6.1 for the search and the defect's orbitals, our DFT code for the band gap and the permittivities, and pydefect 0.10.1 for the correction", "known_error": "Seventeen donors' levels were 0.19 eV from measured ones on average, but the six deeper than 0.1 eV were 0.4 off and the worst 1.7. Those checks against measurement, and any on this hybrid's levels in the notes, took its energies from VASP, and weren't repeated with our DFT code's, which are used here."}, "notes": ["Charges from +1 to −1 were calculated, in a supercell of 96 atoms whose images lie 9.7 Å apart. There, at one mean-value k-point, away from Γ, VASP relaxed six defect structures with PBEsol, and then, with r²SCAN, the best at each charge that the defect held. A relaxation stops, often at its first step in the second functional, once it is predicted to gain under 4 meV more in the first or 8 meV in the second, and that gain is counted. One that runs out of steps may have up to 50 meV left. The size correction (after Kumagai and Oba) uses a static permittivity of 14.5 to 18.4 by axis.", "Only the nearest neighbours are listed, so longer bonds may be left out.", "The remaining notes are on the crystal's structure and ground state.", "The gap in r²SCAN is typically 20 to 30% too narrow, by our tests."], "caution": "Some of these results are doubtful; see the notes after them.", "structure": {"origin_choice": 2, "cell": {"a": 4.872, "c": 10.595}, "sites": [["Zr", "4a", 0, 0.25, 0.125], ["Ge", "4b", 0, 0.25, 0.625], ["O", "16f", 0.172, 0.0166, 0.2935]], "relaxed_in": "r²SCAN", "starting_structure": "a measured one from the Crystallography Open Database"}, "values": {"host_band_gap_eV": 6.97, "stable_charges": [1, -1], "transition_levels": [{"charges": "+1/-1", "above_valence_band_eV": 5.01, "below_conduction_band_eV": 1.96}]}, "ground_state": {"method": "r²SCAN", "program": "our DFT code", "energy_above_hull_meV_per_atom": 0, "magnetic_order": "none"}, "notes_on_the_results": {"notes": ["VASP then ran DD-RSH-CAM on three of the defect's structures and on the perfect cell, with the atoms held. Those are the states that were stable in r²SCAN or might become so, and the hybrid hasn't tested any other charge. The valence-band top is the perfect cell's highest level, moved by r²SCAN's step from its k-point to the true top, and the gap of 7.0 eV is DD-RSH-CAM's by our DFT code. DD-RSH-CAM's share of exact exchange falls from 100% at short range to 22% at long range, which is the inverse of the crystal's electronic permittivity, and is half way between at 0.3 Å. Where a band edge is made of d levels whose shell isn't full, DD-RSH-CAM's gap can be far too wide: by 1 to 3 eV in the monoxides from MnO to NiO (Liu et al., 2020, J. Phys.: Condens. Matter 32, 015502). In our tests it is 0.7 eV too wide in TiO₂, whose shell is empty, and in LiCoO₂, whose cobalt has no moment, it is 6.5 eV where HSE06 gives 4.2. Our DFT code then ran each of VASP's DD-RSH-CAM supercells again, with its own PAW files, starting from VASP's spins, and sought no other spin. The hybrid's energies and forces, the potentials for its size corrections and the perfect cell's levels are all our DFT code's. VASP's runs give only the shapes and heights of the defect's orbitals, which decide whether a state counts, and the atoms' shares of the spin.", "As the Fermi level rises through the gap, the defect's charge goes from +1 to −1. (+1/−1) lies 5.01 eV above the valence-band top and 1.96 eV below the conduction-band bottom. It takes more than one electron at once (negative U), and there the charge 0 lies 0.14 eV higher.", "Counting from the valence-band top, the study from r²SCAN's energies, in HSE06's gap of 5.8 eV, has (+1/−1) at 4.17 eV. That puts (+1/−1) 1.61 eV below HSE06's conduction-band bottom. That study's figures are by VASP.", "At a charge of +1, it has 4 O at 1.89 Å, where Ge had 4 O at 1.77 Å. At a charge of −1, it has 4 O at 2.09 Å, where Ge had 4 O at 1.77 Å.", "At a charge of −1, DD-RSH-CAM leaves a force of 0.8 eV/Å, net of any in the perfect cell, on an atom, so that state might gain up to some tenths of an eV by relaxing."]}, "run_times": {"this_property": ["Our DFT code, r²SCAN DFPT permittivity and Born charges with their ground state (12 atoms, 75 k-points, further k-points of its own for the field's response): 6 s on 16 vCPUs (AMD EPYC).", "Our DFT code, RPA@r²SCAN dielectric matrix at one q-point with its ground state (12 atoms, 9 k-points, 1,129 empty bands, 150 eV screening cutoff): 11 s on 16 vCPUs (AMD EPYC).", "Our DFT code, DD-RSH-CAM single point (12 atoms, 4×4×4 k-mesh): 18 s on 16 vCPUs (AMD EPYC).", "Our DFT code, DD-RSH-CAM's screened stand-in single point with band energies (12 atoms, 4×4×4 k-mesh, bands at 4 k-points): 37 s on 16 vCPUs (AMD EPYC).", "Our DFT code, r²SCAN single point (12 atoms, 75 k-points): 4 s on 4 vCPUs (Intel Xeon).", "Our DFT code, HSE06 single point with band energies (12 atoms, 4×4×4 k-mesh, bands at 4 k-points): 38 s on 16 vCPUs (AMD EPYC).", "Our DFT code, r²SCAN single point with band energies (12 atoms, 147 k-points, bands at 4 k-points): 8 s on 4 vCPUs (AMD EPYC).", "Our DFT code, r²SCAN DFPT Γ-point phonons, permittivity and Born charges with their ground state (12 atoms, 75 k-points, further k-points of its own for the field's response): 14 s on 16 vCPUs (AMD EPYC).", "pydefect, finite-size charge corrections, 10 runs: 2 to 4 s each on 4 vCPUs, summing to 25 s.", "Our DFT code, DD-RSH-CAM single point of a supercell, 4 runs (96 atoms, 1 k-point): from 5.9 min to 18 min on 4 vCPUs (Intel Xeon), summing to 43 min.", "Its runs, timed or not, include those on the perfect crystal, and the semilocal search for the defect's structures."]}}